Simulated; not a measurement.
{"formula": "Ba3TiMo2O9", "space_group": "C2", "property": "band gap", "method": {"name": "HSE06, without phonons or spin–orbit coupling", "program": "dft", "known_error": "In our one test on a magnet of a 4d or 5d metal HSE06's gap was about 2 eV wider than the measured one, and in 44 magnetic insulators of 3d metals it missed by 0.7 eV on average."}, "notes": ["Those differ slightly, which adds to the error of any difference between the runs, and can by itself fail a check.", "Whether the gap is direct is judged in the zone of the magnetic cell, which is twice as large as the crystal's primitive cell and folds its bands.", "An atomic sphere holds only a third to three quarters of a 4d or 5d ion's spin.", "The remaining notes are on the crystal's structure and ground state.", "The gap in r²SCAN+U may be too narrow, but a U on Mo or W can also open a gap in a crystal that is really a metal.", "r²SCAN+U can choose the wrong magnetic order, or give one to a crystal that really has none.", "With a U, an order of the d orbitals can distort a crystal far more than it really does."], "caution": "Some of these results are doubtful; see the notes after them.", "structure": {"cell": {"a": 9.876, "b": 5.768, "c": 7.028, "beta": 90.88}, "sites": [["Ba", "2a", 0, 0, 0], ["Ba", "4c", 0.1673, 0.4999, 0.6651], ["Ti", "2b", 0, 0.9935, 0.5], ["Mo", "4c", 0.1663, 0.5, 0.1687], ["O", "2a", 0, 0.4981, 0], ["O", "4c", 0.0802, 0.7621, 0.34], ["O", "4c", 0.0821, 0.2521, 0.3349], ["O", "4c", 0.1664, 0.0037, 0.6644], ["O", "4c", 0.248, 0.7443, 0.0032]], "relaxed_in": "r²SCAN+U (U = 1.4 eV on Ti and 2.7 eV on Mo)", "starting_structure": "a guess, made by putting other elements into another crystal's structure, and relaxing or resizing it with learned potentials"}, "values": {"band_gap_eV": 1.29, "gap_type": "indirect", "least_direct_gap_eV": 1.4, "sizes_of_the_largest_moments_within_atomic_spheres_μB": {"Mo": 0.98}}, "ground_state": {"method": "r²SCAN+U", "program": "dft", "energy_above_hull_meV_per_atom": 0, "band_gap_eV": 1.1, "magnetic_order": "antiferromagnetic"}, "notes_on_the_results": {"notes": ["HSE06 can hold up moments and open a false gap in a compound of a 4d or 5d metal that is really a metal, as many ruthenates and molybdates are.", "The remaining notes are on the crystal's structure and ground state.", "The crystal's relaxation began in space group P-3m1 with 15 atoms in the primitive cell, and didn't keep that symmetry."]}, "run_times": {"this_property": ["HSE06 single point with band energies (30 atoms, 30 k-points, bands at 7 k-points, spin-polarised): 3.8 min on 16 vCPUs (AMD EPYC).", "PBEsol+U single point, 2 runs (30 atoms, 9 k-points, spin-polarised): 24 to 25 s each on 4 vCPUs (AMD EPYC).", "PBEsol+U search for the lowest filling of the orbitals (30 atoms, 9 k-points, spin-polarised, light settings): 2.9 min on 4 vCPUs (AMD EPYC).", "HSE06 single point with band energies (30 atoms, 30 k-points, bands at 7 k-points, spin-polarised): 12 min on 32 vCPUs (AMD EPYC).", "Together these used 7.5 vCPU-hours."]}}